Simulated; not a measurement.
{"formula": "NbV2B6", "space_group": "P6/mmm", "property": "Bader charges", "method": {"name": "r²SCAN, with Bader's analysis of the density", "program": "our DFT code", "known_error": "In our tests on over 100 crystals, our DFT code's and VASP's mean charges of an element differed by 0.01 e in the median, and by about 0.3 e at most, in perchlorates, where our DFT code's match a calculation with all the electrons."}, "notes": ["A Bader charge is not an oxidation state: in a salt it's usually smaller, and in an alloy it also counts how the atoms share the space.", "Our own script averages the atoms' charges, and gives any maximum of the density on a bond between two like atoms of a non-metal or metalloid to those atoms.", "Electrons between the atoms, as in an electride, count as an atom's unless the density has a maximum there."], "values": {"mean_charges_e": {"Nb": 1.45, "V": 1.3, "B": -0.67}, "mean_basin_volumes_Å3": {"Nb": 10.7, "V": 8.3, "B": 7.9}}, "structure": {"cell": {"a": 5.249, "c": 3.135}, "sites": [["Nb", "1a", 0, 0, 0], ["V", "2c", "1/3", "2/3", 0], ["B", "6k", 0.338, 0, 0.5]], "relaxed_in": "r²SCAN", "starting_structure": "a calculated one from the Alexandria database"}, "ground_state": {"method": "r²SCAN", "program": "our DFT code", "energy_above_hull_meV_per_atom": 32, "magnetic_order": "none"}, "run_times": {"this_property": ["Our DFT code, r²SCAN single point with Bader charges (9 atoms, 1,600 k-points): 17 s on 4 vCPUs (AMD EPYC)."]}}